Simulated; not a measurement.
{"fragment": "SiF2", "formula": "SiF2", "face": "CoSi(100)", "about": "Part of a network of reactions for the thermal atomic layer deposition of CoSi on itself. The slab was cut from the crystal at rev-vdW-DF2's lattice (a = 4.419 Å), and is 7.5 Å thick, with its lowest 50% of atoms held and Co and Si outermost. In rev-vdW-DF2 it had the lowest surface energy, by only 1 to 3%, of 29 endings of 6 low-index faces that aren't polar, each in its smallest cell, at chemical potentials midway between those of the film's equilibria with its two neighbouring solids. In rev-vdW-DF2's tests of this slab with Cl, CO and an adatom, a finer k-mesh than the energies' moved an energy of adsorption by up to 0.008 eV (0.5%), a wider cell (where the site was the same) by 0.005 eV (0.3%), and more held layers by 0.01 eV (0.7%), where the percentages are of those energies' mean size. The clean slab has no moment in rev-vdW-DF2, but r²SCAN+rVV10 has a magnetic state that is 20 meV an atom lower, which isn't used.", "method": "Plane-wave PAW DFT. rev-vdW-DF2 made the structures and vibrations, from starts that learned potentials proposed, and r²SCAN+rVV10, optB88-vdW and RPBE are single points on those structures. optB88-vdW is close kin to rev-vdW-DF2, so their agreement shows little, and RPBE has no dispersion, so it binds large fragments too weakly. A star marks what is adsorbed. Each fragment is alone in its cell on a clean face, where a film that grows is crowded and rough. Energies are electronic, with no zero-point energy unless they say so. The slab is Co48Si48, with its lowest 48 atoms held, in a cell of 1.17 nm² by 25 Å, with a dipole correction. Its k-mesh is 2×2 shifted for structures and 3×3 for energies, which are extrapolated from a Gaussian smearing of 0.2 eV. Each energy had a search for lower electronic states. rev-vdW-DF2's also tested for a magnet, and the other methods have spin only where it found one. Free molecules and solids were relaxed in rev-vdW-DF2 too, in cells and meshes of their own, and each method has one cutoff for them and the slab. Atoms count as bonded within 1.22 times the sum of their covalent radii plus 0.1 Å, and hollows of different stacking aren't told apart. Wavenumbers are with the slab held still, so by the reduced mass the stretch of a bond to one of its atoms is too low, by up to about half where that atom is much the lighter.", "search": "The learned potential PET-MAD relaxed 112 starts, which were made by docking it at random sites. It then tried 64 changes to the lowest. Another learned potential relaxed 144 more starts. DFT relaxed 5 of the proposed structures.", "known_errors": ["Against 9 binding energies of H, O and small molecules on Ru, Rh and Ir, derived from measurements, the mean absolute error was 0.33 eV (29% of the mean size) in rev-vdW-DF2, 0.49 (43%) in r²SCAN+rVV10, 0.33 (29%) in optB88-vdW and 0.29 (25%) in RPBE. In rev-vdW-DF2, all of them were too strong. RPBE's error is mostly that of NH₃ and two alkanes, which it binds too weakly or not at all. In rev-vdW-DF2, 7 differences between them of over 0.2 eV (0.61 on average) were 25% off, and 100% had the right sign. So rev-vdW-DF2 missed our pass mark (0.2 eV and 25%, with differences under 50% off and 85% right in sign). Trends between faces are barely tested. No measured case had a halogen, a precursor or a large ligand, or was on Mo or a compound.", "A random 75 early fragments were searched again, about three times as hard and from another seed. In rev-vdW-DF2 that found a state over 0.1 eV lower (3% of a mean formation energy) in 6 of them, by at most 0.8 eV. The larger ones among them had had about 50 to 65 starts on PET-MAD, where later ones have 112."], "adsorption_energy_eV": {"reaction": "SiF2(g) → SiF2*", "rev-vdW-DF2": -2.13, "r²SCAN+rVV10": -2.54, "optB88-vdW": -2.11, "RPBE": -1.72, "range": "0.82 eV, 39% of their mean size (0.43 eV without RPBE)", "signs": "agree"}, "formation_energy_eV": {"reaction": "2 HF(g) + SiH4(g) → SiF2* + 3 H2(g)", "rev-vdW-DF2": -3.23, "r²SCAN+rVV10": -3.4, "optB88-vdW": -3.3, "RPBE": -2.6, "range": "0.80 eV, 26% of their mean size (0.17 eV without RPBE)", "signs": "agree"}, "desorption": {"about": "Whole, by detailed balance with an ideal gas, assuming that every collision sticks with no barrier, on 15 sites a nm². It may react sooner. The adsorbate's atoms vibrate harmonically on a rigid slab, with imaginary modes and those under 50 cm⁻¹ raised to that, which understates the entropy of what is loosely bound.", "°C": [200, 300, 400], "rev-vdW-DF2_zero_point_change_on_adsorbing_eV": 0.06, "free_energy_of_adsorption_at_10_Pa_eV": {"rev-vdW-DF2": [-0.89, -0.65, -0.41], "r²SCAN+rVV10": [-1.3, -1.06, -0.82], "optB88-vdW": [-0.86, -0.62, -0.38], "RPBE": [-0.47, -0.23, 0.01]}, "log10_rate_constant_per_s": {"rev-vdW-DF2": [-5.5, -1.7, 0.9], "r²SCAN+rVV10": [-9.9, -5.3, -2.2], "optB88-vdW": [-5.2, -1.5, 1.1], "RPBE": [-1.0, 1.9, 4.0], "range": [8.9, 7.2, 6.2], "range_without_RPBE": [4.7, 3.8, 3.3]}}, "in_rev-vdW-DF2": {"bonded": "Si to 1 Co and 1 Si", "bonds_to_the_slab_Å": {"Si2–Co(s)": [2.1], "Si2–Si(s)": [2.9]}, "own_bonds_Å": {"F1–Si2": 1.6, "Si2–F3": 1.6}, "bader_charge_e": 0.17, "bader_charges_e": {"F1": -0.85, "Si2": 1.87, "F3": -0.85}, "work_function_eV": {"clean": 4.79, "with_it": 5.05}, "d_band_centre_of_the_bonded_atoms_when_clean_eV": -1.05, "largest_move_of_a_slab_atom_Å": 0.09, "wavenumbers_cm-1": "32 36 43 175 205 242 379 840 858", "poses_and_their_eV_above_it_on_the_structures_mesh": [["Si to 1 Co and 1 Si", 0.0], ["Si to 2 Co and 2 Si", 0.23]], "structure_Å": "F1 0.00 0.00 3.05; Si2 -1.23 -0.33 2.08; F3 -2.30 -0.95 3.11; Si(s) -0.40 -2.19 0.01; Co(s) -1.41 -0.07 0.01"}, "run_times": ["a search for a fragment's poses with the learned potential PET-MAD (99 atoms): 503 s on 16 vCPUs (AMD EPYC).", "relaxations with a learned potential, and not DFT (99 atoms): 23 s on one shared H100.", "rev-vdW-DF2 relaxation of a slab, 6 runs (96 to 99 atoms): 26 to 284 s each on 16 vCPUs (AMD EPYC, Intel Xeon).", "rev-vdW-DF2 single point on a slab, with a search for lower electronic states, 3 runs (96 to 99 atoms): 18 to 682 s each on 16 vCPUs (AMD EPYC, Intel Xeon).", "r²SCAN+rVV10 single point on a slab, with a search for lower electronic states, 2 runs (96 to 99 atoms): 160 to 173 s each on 16 vCPUs (AMD EPYC).", "optB88-vdW single point on a slab, with a search for lower electronic states, 2 runs (96 to 99 atoms): 42 to 149 s each on 16 vCPUs (AMD EPYC, Intel Xeon).", "RPBE single point on a slab, with a search for lower electronic states, 2 runs (96 to 99 atoms): 36 to 53 s each on 16 vCPUs (AMD EPYC, Intel Xeon).", "rev-vdW-DF2 force constants of an adsorbate by finite differences in the DFT code (99 atoms): 253 s on 16 vCPUs (AMD EPYC)."]}